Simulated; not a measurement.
{"formula": "HfTe2", "space_group": "P-3m1", "property": "sound speeds, the Debye temperature, and rough estimates of the thermal conductivity", "method": {"name": "Christoffel's equation for sound, starting from the crystal as relaxed in vdW-DF3-opt2", "program": "VASP 6.6.1", "run_in": "vdW-DF3-opt2", "by_quantity": ["Debye temperature, longitudinal speed of sound, transverse speed of sound: vdW-DF3-opt2, from the elastic constants"], "in_general": "The elastic constants, from strained cells in the ground state's own method, give the speeds and the Debye temperature. Cahill's model gives the conductivity of a glass, and Slack's formula a rough one for the crystal, with no scattering calculated and the anharmonicity guessed from Poisson's ratio. In our test on 51 measured crystals, with r²SCAN's elastic constants, Slack's was typically off by a factor of 2.6, either way. The ground state's own program gives the stresses. Our own scripts fit the elastic constants to them, and apply the published formulas."}, "structure": {"cell": {"a": 3.922, "c": 6.655}, "sites": [["Hf", "1a", 0, 0, 0], ["Te", "2d", "1/3", "2/3", 0.2674]], "relaxed_in": "vdW-DF3-opt2", "starting_structure": "a calculated one from the Materials Project"}, "values": {"longitudinal_sound_speed_of_a_polycrystal_in_km/s": 2.71, "shear_sound_speed_of_a_polycrystal_in_km/s": 1.66, "Debye_mean_of_the_sound_speeds_in_km/s": 1.8, "highest_sound_speed_in_any_direction_in_km/s": 3.12, "lowest_sound_speed_in_any_direction_in_km/s": 1.39, "acoustic_impedance_of_a_polycrystal_in_MRayl": 22.0, "Debye_temperature_from_the_elastic_constants_in_K": 173, "least_lattice_thermal_conductivity_at_300_K_by_Cahill's_model_in_W/(m_K)": 0.34, "lattice_thermal_conductivity_at_300_K_by_Slack's_formula_in_W/(m_K)": null}, "notes_on_the_results": {"notes": ["Sound, from the elastic constants by VASP's vdW-DF3-opt2: in a polycrystal 2.71 km/s lengthwise and 1.66 in shear, from a bulk modulus of 29.9 GPa, a shear modulus of 22.4 GPa and a density of 8.12 g/cm³. Its acoustic impedance is 22.0 MRayl.", "The three waves' speeds in km/s are 3.07, 2.03 and 1.39 along a; 2.31, 1.49 and 1.49 along c. Over all directions they range from 1.39 to 3.12.", "Debye temperature: 173 K, from a mean speed of 1.80 km/s, which is over the single crystal's directions and weights the slowest waves most.", "Cahill's model gives 0.34 W/(m K) at 300 K for the conductivity that its lattice would have as a glass, which is roughly the least that it could have.", "In vdW-DF3-opt2 it is a metal, whose electrons carry and scatter heat, so Slack's estimate is left out."]}, "run_times": {"this_calculation": ["The learned potential PET-OMat, finite-difference Hessian to precondition DFT's relaxation, 4 runs (3 atoms): 9 to 11 s each on 4 vCPUs (AMD EPYC), summing to 41 s.", "VASP, vdW-DF3-opt2 relaxation in a fixed cell for the elastic constants, 4 runs (3 atoms, 3,971 k-points): from 6.4 min (2 steps) to 7.3 min (3 steps) on 16 vCPUs, summing to 27 min.", "Together these used 7.2 vCPU-hours."]}}